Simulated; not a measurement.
{"formula": "C10H15NO3", "space_group": "P2_1", "property": "refractive index and optical absorption", "method": {"name": "r²SCAN+rVV10 by independent particles, moved to HSE06's gap, without excitons, local fields, phonons or spin–orbit coupling", "program": "dft", "known_error": "In our tests on three crystals of molecules or rare-gas atoms the refractive index was 6 to 9% too high, partly because their relaxed cells are denser than the measured ones."}, "notes": ["The onsets rest on HSE06's gap, which is too narrow in such crystals, and leave out excitons, which lower a real edge and so take back much of that error, or reverse it. In our two tests, that gap lay 0.3 and 0.4 eV above the measured edge of absorption.", "Coordinates of k are in the reciprocal axes of the conventional cell.", "The remaining notes are on the crystal's structure and ground state.", "In a crystal of molecules, the gap in r²SCAN+rVV10 was typically 35 to 45% narrower than by G₀W₀ in our tests."], "structure": {"cell": {"a": 6.128, "b": 6.233, "c": 11.685, "beta": 99.11}, "sites": [["C", "2a", 0.0056, 0, 0.2183], ["C", "2a", 0.0383, 0.1605, 0.4017], ["C", "2a", 0.0513, 0.3347, 0.311], ["C", "2a", 0.0972, 0.8692, 0.1274], ["C", "2a", 0.1156, 0.9614, 0.3432], ["C", "2a", 0.3495, 0.8839, 0.1433], ["C", "2a", 0.369, 0.9577, 0.3548], ["C", "2a", 0.4587, 0.7175, 0.0737], ["C", "2a", 0.4768, 0.1303, 0.7227], ["C", "2a", 0.4842, 0.0315, 0.8416], ["H", "2a", 0.0029, 0.8313, 0.959], ["H", "2a", 0.0569, 0.8123, 0.3767], ["H", "2a", 0.0513, 0.701, 0.1391], ["H", "2a", 0.0841, 0.9489, 0.6926], ["H", "2a", 0.132, 0.6405, 0.5829], ["H", "2a", 0.144, 0.195, 0.4838], ["H", "2a", 0.1727, 0.4679, 0.7893], ["H", "2a", 0.209, 0.4194, 0.3268], ["H", "2a", 0.3298, 0.9498, 0.8495], ["H", "2a", 0.3482, 0.6699, -0.0046], ["H", "2a", 0.3945, 0.0485, 0.1244], ["H", "2a", 0.3851, 0.4097, 0.1495], ["H", "2a", 0.4333, 0.1211, 0.3501], ["H", "2a", 0.4415, 0.8897, 0.438], ["H", "2a", 0.391, 0.2844, 0.9513], ["O", "2a", -0.0009, 0.9436, 0.0166], ["O", "2a", 0.037, 0.2254, 0.2], ["O", "2a", 0.4124, 0.0432, 0.6291], ["N", "2a", 0.4376, 0.8307, 0.2632]], "relaxed_in": "r²SCAN+rVV10", "starting_structure": "a measured one from the Crystallography Open Database"}, "values": {"refractive_index_at_long_wavelengths": 1.64, "electronic_permittivity": 2.69, "refractive_index_at_589_nm": 1.66, "refractive_index_at_589_nm_by_polarisation": {"at 12° from a": 1.61, "at 21° from c": 1.67, "along b": 1.69}, "birefringence_at_long_wavelengths": 0.076, "birefringence_at_589_nm": 0.082, "abbe_number": 61, "onset_of_direct_absorption_at_1_per_μm_eV": 6.18, "onset_above_band_gap_eV": 0.0, "onset_of_direct_absorption_at_10_per_μm_eV": 6.24, "direct_absorption_at_589_nm_per_μm": 0, "efficiency_of_an_ideal_solar_cell_0.5_μm_thick_by_direct_absorption_percent": 0.0}, "ground_state": {"method": "r²SCAN+rVV10", "program": "dft", "energy_above_hull_meV_per_atom": 148, "magnetic_order": "none"}, "notes_on_the_results": {"notes": ["Every transition is moved up by 1.10 eV, which makes the least direct gap 6.17 eV, as in HSE06. That is also its band gap.", "The transition across r²SCAN+rVV10's least direct gap, at the zone-boundary point k = (0.5, 0, 0), is weak: its Kane energy 2|p|²/m is 0.21 eV, as a mean over polarisations. The first transition at that point whose mean Kane energy is 1 eV or more lies 0.09 eV higher. But absorption is strong just above that gap, so the transition across the least direct gap doesn't describe the edge.", "Some polarisation reaches 1 per μm at 6.17 eV, and at 6.65 eV all of them do, a spread of 0.47 eV. The first polarisation lies at 48° from c and the last at 25° from c, 73° apart.", "Up to 13 eV, the mean ε₂, smoothed by 0.1 eV, has peaks of 1.6 at 6.4 eV, 0.73 at 7.0 eV, 0.55 at 7.8 eV and 1.1 at 9.0 eV.", "The remaining notes are on the crystal's structure and ground state.", "Its volume ends 7% smaller than in the measured structure from which it began. The calculation leaves out thermal and zero-point expansion."]}, "run_times": {"this_property": ["HSE06 single point with band energies (58 atoms, 12 k-points, bands at 6 k-points): 43 s on 16 vCPUs (Intel Xeon).", "r²SCAN+rVV10 single point with independent-particle optics (58 atoms, 40 k-points, 20-point k-mesh for the optics, 199 bands, k·p interpolation between the k-points): 45 s on 16 vCPUs (Intel Xeon).", "r²SCAN+rVV10 single point with independent-particle optics (58 atoms, 40 k-points, 1 k-point for the optics, 86 empty bands): 39 s on 16 vCPUs (Intel Xeon).", "Together these used 34 vCPU-minutes."]}}